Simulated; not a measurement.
{"property": "migration barrier of a dopant or an impurity", "host": "C", "host_structure": "diamond-cubic", "guest": "Ca", "defect": "interstitial Ca", "charge": 2, "unpaired_electrons": 2, "choice_of_charge": "Only this charge was tried. It needn't be the stable one at a given Fermi level.", "definition": "The highest point of the lowest path that was found on which the guest can travel without end in at least one direction, counted from the defect's lowest form (a form is a relaxed local minimum), at a fixed charge and spin. As for diffusion in equilibrium, the path needn't pass through that form, though a guest that starts there has to get out of it first. The guest may take a host atom's site while that atom stays beside it (within 3.3 Å for the lowest form, unless the path has a lower one, and about 4.7 Å on the way, or 0.3 Å more in the larger cell). It leaves out the energy to form the defect, and any trapping at others.", "method": "Plane-wave PAW DFT in our DFT code, on the host's r²SCAN lattice, with the supercell fixed and all atoms free. Forms were relaxed from many starts and joined by climbing-image elastic bands, in r²SCAN at 420 eV, in 128 sites with one mean-value k-point. The search then went on from its low forms and hops in 432 sites with the Γ point. In all it took 210 relaxations and 222 bands in r²SCAN. r²SCAN's barrier is from single points on the deciding structures, at 520 eV with one mean-value k-point. HSE06's adds to each of those the change from r²SCAN to HSE06 in the 128-site cell, where both relaxed the forms and the bands. HSE06 had no search of its own. The number of unpaired electrons was held, and a path on which it changes could be lower. A charged cell has a uniform background, and no correction, which would nearly cancel in a barrier. There is no zero-point, thermal, spin–orbit or added dispersion term.", "known_errors": "Against measured barriers of interstitials, r²SCAN missed 13 in covalent semiconductors, mostly silicon, by 0.11 eV on average (at worst 0.75 too low); 5 of H, Li and He in TiO₂, SnO₂ and In₂O₃ by 0.42 eV on average (at worst 1.15 too low); and 10 loosely measured ones, most in nitrides, by 0.43 eV on average (at worst 1.15 too low). HSE06 did about as well. None was of a halogen or in HfO₂, ZrO₂ or Al₂O₃, and a measured barrier can include trapping or be along a harder direction. The search can miss a lower form or path. A second one, with other random starts and twice the effort, moved 3 of 97 barriers by over 0.1 eV. VASP, on the same structures, came within 0.02 eV of 18 r²SCAN barriers of closed-shell defects in hosts with a gap, on average, and 0.11 at worst.", "doubts": ["Some of these results are doubtful; see the notes after them."], "migration_barrier_eV": {"r2SCAN": 2.46, "HSE06": 2.71}, "r2SCAN_barrier_is_for_travel": "in all three dimensions", "directions": {"about": "These are r²SCAN's as relaxed, and those by extent count from form A. Directions and planes are in the conventional cell, and stand for their equivalents, which together may span more dimensions than one path does. All but the lowest had a lighter search, and so are upper bounds.", "r2SCAN_barriers_by_extent_of_travel_eV": {"in all three dimensions": 2.45}}, "path": {"about": "Structures and energies here are r²SCAN's as relaxed, before the final single points, and energies count from form A. A letter stands for all of a form's copies by symmetry, and a hop may be taken either way. Up to five of the lowest forms are listed, with those on the path. Other atoms than those named may lie well off their sites.", "forms": {"A": {"r2SCAN_energy_eV": 0.0, "is": "Ca 1.0 Å from a site of C, with a displaced C atom 1.9 Å from it. Nearest to the guest are 9 C at 1.85 to 2.18 Å."}, "B": {"r2SCAN_energy_eV": 0.83, "is": "Ca 0.8 Å from a site of C, with a displaced C atom 2.0 Å from it. Nearest to the guest are 12 C at 1.91 to 2.37 Å."}, "C": {"r2SCAN_energy_eV": 1.17, "is": "Ca on a site of C, with a displaced C atom 3.1 Å from it. Nearest to the guest are 4 C at 1.93 to 2.11 Å and 2 C at 2.39 to 2.41 Å."}, "D": {"r2SCAN_energy_eV": 1.41, "is": "Ca 0.8 Å from a site of C, with a displaced C atom 1.9 Å from it. Nearest to the guest are 7 C at 1.82 to 2.17 Å."}, "E": {"r2SCAN_energy_eV": 1.5, "is": "Ca 0.8 Å from a site of C, with a displaced C atom 2.0 Å from it. Nearest to the guest are 7 C at 1.78 to 2.20 Å."}, "F": {"r2SCAN_energy_eV": 2.0, "is": "Ca 0.9 Å from a site of C, with a displaced C atom 2.0 Å from it. Nearest to the guest are 4 C at 1.96 to 1.98 Å and at least 8 C at 2.18 to 2.40 Å."}}, "hops": [{"hop": 1, "between": ["D", "F"], "largest_moves": "C by 0.5 Å and C by 0.5 Å", "r2SCAN_energies_along_it_eV": [1.41, 1.71, 2.36, 2.12, 2.0]}, {"hop": 2, "between": ["D", "E"], "largest_moves": "C by 1.1 Å and Ca by 1.0 Å", "r2SCAN_energies_along_it_eV": [1.41, 2.08, 2.45, 1.88, 1.5], "is_the_highest": true, "its_moments_or_occupations_change_on_the_way": true}, {"hop": 3, "between": ["E", "D"], "largest_moves": "C by 1.0 Å, C by 1.0 Å and Ca by 0.6 Å", "r2SCAN_energies_along_it_eV": [1.5, 1.5, 1.79, 2.22, 2.45, 1.92, 1.41]}], "a_sequence_of_hops_that_repeats": [1, 1, 2, 3], "at_the_highest_saddle": "Nearest to the guest are 9 C at 1.91 to 2.38 Å.", "r2SCAN_top_of_the_lowest_path_found_that_passes_through_A_as_relaxed_eV": 2.53}, "other_spins_with_energies_over_this_lowest_form": [{"unpaired_electrons": 0, "is_a_closed_shell": true, "lowest_form_eV": {"r2SCAN": 0.32, "HSE06": 0.4}, "top_of_its_path_eV": {"r2SCAN": 2.29, "HSE06": 2.5}}], "r2SCAN_as_relaxed_by_sites_in_the_supercell_eV": {"128": 2.34, "432": 2.46, "128, for the larger cell's form and saddle": 2.75}, "structures": {"about": "The cells are the host's r²SCAN ones. The atoms are those within 4.5 Å of the guest, in Å from it, as r²SCAN relaxed them. The saddle needn't lie beside the lowest form.", "space_group": "Fd-3m (227)", "conventional_cell_ang": [[3.56, 0.0, 0.0], [0.0, 3.56, 0.0], [0.0, 0.0, 3.56]], "supercell_ang": [[0.0, 10.68, 10.68], [10.68, 0.0, 10.68], [10.68, 10.68, 0.0]], "lowest_form": ["Ca 0.00 0.00 0.00", "C 1.80 -0.29 -0.29", "C -0.18 1.33 1.33", "C -0.06 -1.45 -1.45", "C -0.88 -1.90 -0.03", "C -0.88 -0.03 -1.90", "C -0.89 1.97 0.14", "C -0.89 0.14 1.97", "C -1.77 -0.82 0.96", "C -1.77 0.96 -0.82", "C 1.37 -1.31 -1.31", "C 2.04 -0.86 1.00", "C 2.04 1.00 -0.87", "C -2.65 0.08 0.08", "C 0.96 -1.67 1.83", "C 0.96 1.83 -1.67", "C 0.07 -2.61 0.94", "C 0.07 0.94 -2.61", "C 0.07 -0.78 2.76", "C 0.07 2.76 -0.78", "C 0.98 1.94 1.94", "C 1.98 -2.58 -0.73", "C 1.98 -0.73 -2.58", "C -1.84 -0.82 -2.69", "C -1.84 -2.69 -0.82", "C 2.79 0.10 1.89", "C 2.79 1.89 0.10", "C 2.93 -1.80 0.16", "C 2.93 0.16 -1.80", "C 1.86 0.99 2.77", "C 1.86 2.77 0.99", "C -1.78 2.82 1.00", "C -1.78 1.00 2.82", "C -0.18 -2.54 -2.54", "C 0.98 -3.47 0.08", "C 0.98 0.08 -3.47", "C -2.67 -1.72 -1.72", "C -2.62 -1.71 1.87", "C -2.62 1.87 -1.71", "C -3.53 -0.81 -0.81", "C -2.64 1.89 1.89", "C 0.96 0.10 3.65", "C 0.96 3.65 0.10", "C -3.52 0.98 0.98", "C 3.67 0.99 0.99", "C 3.77 -0.81 -0.81", "C 0.06 2.83 2.83", "C -0.83 -3.48 1.86", "C -0.83 1.86 -3.48", "C -0.94 -3.54 -1.71", "C -0.94 -1.71 -3.54", "C -0.82 -1.69 3.64", "C -0.82 3.64 -1.69", "C -1.71 -2.58 2.75", "C -1.71 2.75 -2.58", "C 1.85 -2.58 2.75", "C 1.85 2.75 -2.58", "C -0.84 3.69 1.90", "C -0.84 1.90 3.69", "C -2.67 -3.52 0.10", "C -2.67 0.10 -3.52", "C 0.05 -4.36 -0.82", "C 0.05 -0.82 -4.36", "C -3.53 -2.60 0.98", "C -3.53 0.98 -2.60"], "highest_saddle": ["Ca 0.00 0.00 0.00", "C -0.72 -1.56 0.84", "C -0.67 0.90 -1.57", "C 1.72 0.73 0.60", "C 0.89 -1.54 -1.13", "C -1.40 -0.36 1.53", "C -1.38 1.59 -0.40", "C 0.55 1.53 1.44", "C 1.83 -0.74 -1.08", "C -2.23 0.60 0.54", "C -0.39 0.58 2.34", "C -0.39 2.42 0.52", "C -1.35 -0.27 -2.17", "C -1.39 -2.16 -0.33", "C 0.46 -2.12 1.49", "C 0.50 1.56 -2.16", "C -2.22 -1.17 -1.22", "C 2.36 -0.26 1.48", "C 2.40 1.60 -0.34", "C 1.38 -1.16 2.33", "C 1.40 2.43 -1.22", "C 0.31 -2.23 -2.17", "C 2.33 -2.08 -0.28", "C -3.11 -0.28 -0.34", "C 2.45 -0.09 -2.14", "C 0.49 -0.28 3.23", "C -0.45 -1.18 -3.03", "C 1.34 -2.97 0.57", "C -0.53 -3.08 -1.25", "C 0.50 3.31 -0.35", "C 1.40 0.65 -3.01", "C 3.23 -1.14 0.60", "C -2.26 -1.20 2.40", "C -2.25 2.46 -1.25", "C 3.32 0.75 -1.25", "C 1.40 2.41 2.34", "C -3.09 1.51 1.44", "C -1.29 1.50 3.21", "C -1.29 3.28 1.43", "C -2.27 -3.02 0.57", "C -2.24 0.62 -3.05", "C -0.43 -3.01 2.40", "C 0.45 -3.88 -0.34", "C 0.49 -0.28 -3.88", "C -0.41 2.45 -3.05", "C -2.18 2.39 2.32", "C -3.13 -2.08 1.47", "C 3.21 0.63 2.38", "C -3.11 1.52 -2.13", "C -1.32 -2.08 3.26", "C 3.23 2.47 0.56", "C 4.11 -0.23 -0.33", "C -1.31 3.32 -2.13", "C -3.99 -1.17 0.56", "C -3.99 0.62 -1.23", "C 2.28 1.51 3.24", "C 2.29 3.31 1.45", "C -3.10 -2.06 -2.12", "C -0.41 -1.17 4.12", "C -1.32 -3.88 1.47", "C 1.38 0.62 4.12", "C -0.40 4.19 -1.23", "C -1.31 1.52 -3.92", "C 2.27 -2.05 3.22", "C 1.34 -2.98 -3.02", "C 1.38 4.19 0.55", "C 3.16 -2.94 -1.23"]}, "notes_on_the_results": {"doubts": ["In r²SCAN a form with the displaced host atom further from the guest, or the host further rearranged, lies up to 0.6 eV below the lowest compact form. It isn't the zero here, so the barrier may be too low by that much, or the defect may break up before it travels.", "If the spin changes on the way, to 0 unpaired electrons, the barrier in r²SCAN could be as low as 2.29 eV, or lower if opposite spins part. The crossing between the spins wasn't calculated.", "If the spin changes on the way, to 0 unpaired electrons, the barrier in HSE06 could be as low as 2.50 eV, or lower if opposite spins part. The crossing between the spins wasn't calculated."]}, "warnings_in_any_run_including_those_set_aside": {"cutoff_below_recommended": "The cutoff of 420 eV is below the recommended 500 eV.", "neb_end_point": "The first end point is at least 0.691 eV higher than another geometry on the same side of the energy maximum, so the barrier from this end point is underestimated.", "barrier_in_doubt": "The path is highest at an end point, so it has no barrier, to the accuracy of force_tolerance.", "changed_spin": "The magnetic moment of an atom or the cell changed by 0.1 Bohr magnetons between two SCF runs.", "changed_order": "The magnetic order differs from the initial order or from that of an earlier SCF run.", "lost_moment": "An atom or the cell lost its initial magnetic moment.", "neb_electronic_states": "The barrier may be based on energies from two different electronic states.", "band_order_not_read": "Two electronic states cross at the path's highest point.", "gap_may_close": "The band gap may be spurious or overestimated because this calculation uses exact exchange with too few k-points."}, "run_times": ["a first look at one charge, with several r²SCAN relaxations side by side, in our DFT code (129 atoms): 90 s on 16 vCPUs (AMD EPYC).", "a stretch of the search, which is many r²SCAN relaxations and elastic bands, in our DFT code, 9 runs (129 to 433 atoms): 3,416 to 7,505 s each on 16 vCPUs (AMD EPYC).", "r²SCAN single point, in our DFT code, 6 runs (129 atoms): 6 to 18 s each on 16 vCPUs (AMD EPYC).", "r²SCAN single point, at the higher cutoff and on the finer mesh, in our DFT code, 7 runs (433 atoms): 71 to 143 s each on 16 vCPUs (AMD EPYC).", "relaxations in r²SCAN and then in HSE06, in our DFT code, 2 runs (129 atoms): 70 to 153 s each on 16 vCPUs (AMD EPYC).", "elastic bands in r²SCAN and then in HSE06, with their ends' relaxations, in our DFT code, 5 runs (129 atoms): 344 to 1,651 s each on 16 vCPUs (AMD EPYC).", "HSE06 single point, in our DFT code, 2 runs (129 atoms): 54 to 80 s each on 16 vCPUs (AMD EPYC).", "r²SCAN single points that test a closed shell against spin-polarised states, in our DFT code (433 atoms): 326 s on 16 vCPUs (AMD EPYC).", "r²SCAN and HSE06 single points that test a closed shell against spin-polarised states, in our DFT code, 2 runs (129 atoms): 207 to 326 s each on 16 vCPUs (AMD EPYC)."]}